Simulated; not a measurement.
{"formula": "YRhF7", "space_group": "P2_1/c", "property": "refractive index and optical absorption", "method": {"name": "r²SCAN by independent particles, moved to HSE06's gap, without excitons, local fields, phonons or spin–orbit coupling", "program": "dft", "known_error": "We have no test on magnets, and in our tests on 54 other crystals with direct gaps over 1.2 eV, it missed the refractive index measured below the gap by 3% on average."}, "notes": ["The onsets share the error of HSE06's gap. In our one test on a magnet of a 4d or 5d metal HSE06's gap was about 2 eV wider than the measured one, and in 44 magnetic insulators of 3d metals it missed by 0.7 eV on average.", "Coordinates of k are in the reciprocal axes of the conventional cell.", "The remaining notes are on the crystal's structure and ground state.", "r²SCAN can choose the wrong magnetic order, or give one to a crystal that really has none."], "caution": "Some of these results are doubtful; see the notes after them.", "values": {"refractive_index_at_long_wavelengths": 1.69, "electronic_permittivity": 2.86, "refractive_index_at_589_nm": 1.84, "refractive_index_at_589_nm_by_polarisation": {"at 31° from c": 1.71, "along b": 1.8, "at 59° from a": 1.98}, "birefringence_at_long_wavelengths": 0.096, "birefringence_at_589_nm": 0.266, "abbe_number": null, "onset_of_direct_absorption_at_1_per_μm_eV": 2.35, "onset_above_band_gap_eV": 0.01, "onset_of_direct_absorption_at_10_per_μm_eV": 2.37, "direct_absorption_at_589_nm_per_μm": 0, "efficiency_of_an_ideal_solar_cell_0.5_μm_thick_by_direct_absorption_percent": 10.0}, "structure": {"cell": {"a": 8.779, "b": 5.41, "c": 11.886, "beta": 117.78}, "sites": [["Y", "4e", 0.1885, 0.2458, 0.2677], ["Rh", "4e", 0.2719, 0.7439, 0.0441], ["F", "4e", 0.0295, 0.7436, 0.9507], ["F", "4e", 0.0358, 0.5911, 0.7326], ["F", "4e", 0.2536, 0.5504, 0.1751], ["F", "4e", 0.2707, 0.0342, 0.1327], ["F", "4e", 0.2788, 0.053, 0.4601], ["F", "4e", 0.2949, 0.5562, 0.4168], ["F", "4e", 0.4846, 0.2244, 0.3597]], "relaxed_in": "r²SCAN", "starting_structure": "a guess, made by putting other elements into another crystal's structure, and relaxing or resizing it with learned potentials"}, "ground_state": {"method": "r²SCAN", "program": "dft", "energy_above_hull_meV_per_atom": 0, "magnetic_order": "antiferromagnetic"}, "notes_on_the_results": {"notes": ["Every transition is moved up by 1.81 eV, which makes the least direct gap 2.35 eV, as in HSE06. That is also its band gap, to within 0.02 eV.", "The transition across r²SCAN's least direct gap, at the zone-boundary point k = (0.5, 0.5, 0), is forbidden or nearly so: its Kane energy 2|p|²/m is under 0.01 eV. No transition at that point up to 3.0 eV higher has a mean Kane energy of 1 eV. But absorption is strong just above that gap, so the transition across the least direct gap doesn't describe the edge.", "Some polarisation reaches 1 per μm at 2.35 eV, and at 2.67 eV all of them do, a spread of 0.33 eV. The first polarisation lies at 47° from c and the last nearly perpendicular to the ab plane, 28° apart. In between, the strongest absorption falls back to 1.5 per μm, at 2.63 eV.", "Up to 9 eV, the mean ε₂, smoothed by 0.1 eV, has peaks of 0.43 at 3.5 eV, 1.7 at 5.3 eV and 2.5 at 8.0 eV.", "The mean index doesn't rise from 656 nm to 486, where it is 1.77 and 1.47, so it has no Abbe number.", "Sunlight (AM1.5G) offers 8.3 mA/cm² above the band gap of 2.34 eV, of which a film 500 nm thick on a mirror, with no reflection at its front, absorbs 5.4. With only the radiative loss of a perfect absorber with that gap, a film's efficiency would be 10.0%. That is as uncertain as the absorption near the edge.", "The shift exceeds the gap that it corrects, so the strength of the absorption near the edge is uncertain. Where that absorption is strong, the index is uncertain too, even at long wavelengths. In a magnet one shift for all transitions is crude, and those within an ion's own shell, which colour many such crystals, are missing.", "The remaining notes are on the crystal's structure and ground state.", "Without a U, the gap in r²SCAN of a compound with moments on an open d shell can be several times too narrow.", "The ground state leaves out spin–orbit coupling, which is strong on Rh, and can change or remove the moments, and with them the order and any gap."]}, "run_times": {"this_property": ["HSE06 single point with band energies (36 atoms, 18 k-points, bands at 7 k-points, spin-polarised): 2.4 min on 32 vCPUs (AMD EPYC).", "r²SCAN single point with independent-particle optics (36 atoms, 80 k-points, 301 bands, k·p interpolation between the k-points, spin-polarised): 3.5 min on 16 vCPUs (AMD EPYC).", "r²SCAN single point with independent-particle optics (36 atoms, 80 k-points, 1 k-point for the optics, 86 empty bands, spin-polarised): 3.3 min on 16 vCPUs (AMD EPYC).", "Together these used 3.1 vCPU-hours."]}}